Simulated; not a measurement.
{"formula": "Pd4Zn3Al", "space_group": "I4/mmm", "property": "relaxed structure and formation energy", "method": {"name": "r²SCAN", "program": "dft", "known_error": "On alloys and other crystals with few anions or none in our tests, it missed measured formation enthalpies by 0.05 eV per atom and volumes by 1.5% on average. Its competing phases and elements may have used any of our builds. Put on one zero, their energies agreed within 0.13 meV per atom in nine of ten, but about one magnetic run in fifty ended in another state."}, "notes": ["A learned potential took the relaxation's first steps, and DFT finished it. No distortion of lower symmetry was looked for, except any that an order of spins or orbitals brings, so the crystal may be unstable against one.", "The hull is built from a list of measured and predicted phases of these elements, in the same method. Most of those were relaxed by a learned potential and then loosely by DFT, which in a few left the potential's cell as it was.", "In our tests the cohesive energies of 22 transition metals missed by 0.4 eV per atom on average, and a compound carries its elements' errors in proportion.", "The states at the Fermi level are averaged over about 0.1 eV.", "A label such as Zn1 counts that element's sites, in the structure's order.", "The formation energy is relative to fcc Pd (ferromagnetic in r²SCAN, unlike the real metal; the moments lower that metal by about 10 meV per Pd atom), hcp Zn and fcc Al.", "Our list of phases has no other structure of this formula, so none was compared."], "values": {"formation_energy_eV_per_atom": -0.666, "energy_above_hull_meV_per_atom": 12, "cohesive_energy_eV_per_atom": 3.72, "band_gap_eV": 0.0, "states_at_fermi_level_per_eV_per_atom": 0.37, "unenhanced_sommerfeld_coefficient_mJ_per_K2_per_mol_of_atoms": 0.86, "density_g_per_cm3": 9.63, "volume_Å3_per_atom": 13.98, "magnetic_order": "none", "dimensions_of_bonding": 3, "is_polar": false, "nearest_neighbours_Å": {"Pd–Al": 2.62, "Pd–Zn": 2.62}, "neighbours": {"Pd": "6 Zn (2 at 2.62, 2 at 2.63 and 2 at 2.65 Å), 2 Al at 2.62 Å and 6 Pd (1 at 2.94, 1 at 3.01 and 4 at 3.07 Å)", "Zn1": "8 Pd at 2.62 Å, 2 Zn at 2.96 Å and 4 Al at 3.07 Å", "Zn2": "8 Pd (4 at 2.63 and 4 at 2.65 Å), 5 Zn (1 at 2.96 and 4 at 3.07 Å) and 1 Al at 2.99 Å", "Al": "8 Pd at 2.62 Å and 6 Zn (2 at 2.99 and 4 at 3.07 Å)"}, "lowest_mixture_of_other_formulas": [{"formula": "PdZn", "space_group": "P4/mmm", "share_of_atoms": 0.75, "formation_energy_eV_per_atom": -0.596, "structure_is_from": "the Materials Project"}, {"formula": "PdAl", "space_group": "P2_13", "share_of_atoms": 0.25, "formation_energy_eV_per_atom": -0.926, "structure_is_from": "the Materials Project"}], "energy_above_that_mixture_meV_per_atom": 12}, "structure": {"cell": {"a": 4.336, "c": 11.901}, "sites": [["Pd", "8g", 0, 0.5, 0.1236], ["Zn", "2a", 0, 0, 0], ["Zn", "4e", 0, 0, 0.2489], ["Al", "2b", 0, 0, 0.5]], "relaxed_in": "r²SCAN", "before_relaxation": {"source": "a calculated one from the Alexandria database", "space_group": "I4/mmm", "cell": {"a": 4.446, "c": 11.699}, "sites": [["Pd", "8g", 0, 0.5, 0.1234], ["Zn", "2a", 0, 0, 0], ["Zn", "4e", 0, 0, 0.2491], ["Al", "2b", 0, 0, 0.5]]}}, "notes_on_the_results": {"notes": ["The relaxed crystal is itself among the listed phases, one from Alexandria.", "No lower state came from starting with parallel spins."]}, "run_times": {"relaxation_and_ground_state": ["The learned potential PET-MAD, first guess at the structure, which DFT may not use (8 atoms): 9 s on 4 vCPUs (Intel Xeon).", "r²SCAN single point, 5 runs (8 atoms): from 6 s (256 k-points, light settings) to 21 s (864 k-points) on 4 vCPUs (AMD EPYC), summing to 58 s.", "r²SCAN relaxation (8 atoms, 400 k-points, 5 steps): 17 s on 4 vCPUs (AMD EPYC).", "r²SCAN single point with band energies (8 atoms, 400 k-points, bands at 184 k-points): 21 s on 4 vCPUs (Intel Xeon).", "Together these used 7.0 vCPU-minutes."]}}